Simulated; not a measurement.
{"fragment": "Zr(MeCp)2", "formula": "ZrC12H14", "abbreviations": {"MeCp": "methylcyclopentadienyl, C6H7"}, "face": "D0₂₃-ZrAl₃(110)", "about": "Part of a network of reactions for the thermal atomic layer deposition of ZrAl3 on itself. The slab was cut from the crystal at rev-vdW-DF2's lattice (a = 4.007, c = 17.296 Å), and is 8.6 Å thick, with its lowest 57% of atoms held and Al outermost. In rev-vdW-DF2 it had the lowest surface energy of 26 endings of 5 low-index faces that aren't polar, each in its smallest cell, at chemical potentials midway between those of the film's equilibria with its two neighbouring solids. In rev-vdW-DF2's tests of this slab with Cl, CO and an adatom, a finer k-mesh than the energies' moved an energy of adsorption by up to 0.03 eV (1.9%), a wider cell (where the site was the same) by 0.01 eV (0.7%), and more held layers by 0.05 eV (3.6%), where the percentages are of those energies' mean size. The film is taken to be this form of the crystal, though it may grow in another, or be amorphous.", "method": "Plane-wave PAW DFT. rev-vdW-DF2 made the structures and vibrations, from starts that learned potentials proposed, and r²SCAN+rVV10, optB88-vdW and RPBE are single points on those structures. optB88-vdW is close kin to rev-vdW-DF2, so their agreement shows little, and RPBE has no dispersion, so it binds large fragments too weakly. A star marks what is adsorbed. Each fragment is alone in its cell on a clean face, where a film that grows is crowded and rough. Energies are electronic, with no zero-point energy unless they say so. The slab is Al110Zr30, with its lowest 80 atoms held, in a cell of 2.45 nm² by 27.5 Å, with a dipole correction. Its k-mesh is 2×2 shifted for structures and 2×2 shifted for energies, which are extrapolated from a Gaussian smearing of 0.2 eV. Each energy had a search for lower electronic states. rev-vdW-DF2's also tested for a magnet, and the other methods have spin only where it found one. Free molecules and solids were relaxed in rev-vdW-DF2 too, in cells and meshes of their own, and each method has one cutoff for them and the slab. Atoms count as bonded within 1.22 times the sum of their covalent radii plus 0.1 Å, and hollows of different stacking aren't told apart. Wavenumbers are with the slab held still, so by the reduced mass the stretch of a bond to one of its atoms is too low, by up to about half where that atom is much the lighter.", "search": "The learned potential PET-MAD relaxed 112 starts, which were made by docking it at random sites. It then tried 96 changes to the lowest. Another learned potential relaxed 144 more starts. DFT relaxed 4 of the proposed structures.", "known_errors": ["Against 9 binding energies of H, O and small molecules on Ru, Rh and Ir, derived from measurements, the mean absolute error was 0.33 eV (29% of the mean size) in rev-vdW-DF2, 0.49 (43%) in r²SCAN+rVV10, 0.33 (29%) in optB88-vdW and 0.29 (25%) in RPBE. In rev-vdW-DF2, all of them were too strong. RPBE's error is mostly that of NH₃ and two alkanes, which it binds too weakly or not at all. In rev-vdW-DF2, 7 differences between them of over 0.2 eV (0.61 on average) were 25% off, and 100% had the right sign. So rev-vdW-DF2 missed our pass mark (0.2 eV and 25%, with differences under 50% off and 85% right in sign). Trends between faces are barely tested. No measured case had a halogen, a precursor or a large ligand, or was on Mo or a compound.", "In all 26 whole reactions that were checked against tabulated enthalpies (of metal halides, carbonyls and RuO₄), all four methods put the way from the gaseous precursor to the film too far uphill, by a mean 1.6 to 1.9 eV a molecule (47% to 57% of the mean size). Their spread doesn't show this error, and how it's shared among the steps is unknown.", "A random 75 early fragments were searched again, about three times as hard and from another seed. In rev-vdW-DF2 that found a state over 0.1 eV lower (3% of a mean formation energy) in 6 of them, by at most 0.8 eV. The larger ones among them had had about 50 to 65 starts on PET-MAD, where later ones have 112."], "first_starts_that_became_something_else_on_PET-MAD": {"Zr([CH3][C]12[CH][CH][CH]1[CH]2)(MeCp)*": 1, "ZrH(cyclo[C(CH3)CCHCHCH])(MeCp)*": 1}, "formation_energy_eV": {"reaction": "Zr(solid) + 12 CH4(g) → Zr(MeCp)2* + 17 H2(g)", "rev-vdW-DF2": 9.59, "r²SCAN+rVV10": 10.95, "optB88-vdW": 9.5, "RPBE": 12.74, "range": "3.24 eV, 30% of their mean size (1.45 eV without RPBE)", "signs": "agree"}, "in_rev-vdW-DF2": {"bonded": "Zr to 5 Al; C to 1 Al", "bonds_to_the_slab_Å": {"Zr1–Al(s)": [2.85, 2.89, 2.95, 2.96, 3.08], "C7–Al(s)": [2.27]}, "own_bonds_Å": {"C2–C6": 1.49, "C6–C7": 1.44, "C7–C9": 1.43, "Zr1–C11": 2.72, "C9–C11": 1.42, "Zr1–C13": 2.89, "C6–C13": 1.4, "C11–C13": 1.44, "Zr1–C19": 2.54, "C15–C19": 1.5, "Zr1–C20": 2.56, "C19–C20": 1.43, "Zr1–C22": 2.56, "C20–C22": 1.43, "Zr1–C24": 2.52, "C22–C24": 1.41, "Zr1–C26": 2.5, "C19–C26": 1.42, "C24–C26": 1.43}, "bader_charge_e": -0.06, "bader_charges_e": {"Zr1": 1.25, "C2": 0.02, "C6": -0.02, "C7": -0.37, "C9": -0.14, "C11": -0.3, "C13": -0.13, "C15": 0.04, "C19": -0.12, "C20": -0.22, "C22": -0.14, "C24": -0.16, "C26": -0.16}, "work_function_eV": {"clean": 4.21, "with_it": 3.79}, "largest_move_of_a_slab_atom_Å": 0.31, "wavenumbers_cm-1": "47 57 67 73 92 99 104 116 123 134 135 159 172 193 215 284 289 300 326 328 341 559 577 586 595 618 619 667 672 732 764 796 797 826 828 849 870 918 924 958 964 1001 1007 1008 1011 1023 1037 1058 1063 1201 1211 1218 1227 1325 1332 1344 1361 1368 1371 1384 1388 1416 1427 1433 1445 1469 1483 2909 2928 2957 2978 3003 3006 3040 3058 3073 3099 3119 3132 3132 3142", "poses_and_their_eV_above_it_on_the_structures_mesh": [["Zr to 5 Al; C to 1 Al", 0.0], ["Zr to 5 Al; C to 1 Al", 0.06], ["Zr to 4 Al and 1 Zr; C to 1 Al (×3)", 0.38], ["Zr to 4 Al and 1 Zr; C to 1 Al", 0.43]], "structure_Å": "Zr1 0.00 0.00 1.40; C2 -4.26 2.56 2.83; H3 -4.84 3.00 2.00; H4 -4.60 3.05 3.75; H5 -4.52 1.49 2.89; C6 -2.79 2.75 2.63; C7 -2.14 4.00 2.34; H8 -2.59 4.99 2.50; C9 -0.73 3.77 2.35; H10 0.05 4.53 2.29; C11 -0.51 2.39 2.60; H12 0.45 2.00 2.94; C13 -1.81 1.78 2.78; H14 -2.02 0.75 3.07; C15 -1.94 -2.12 3.61; H16 -1.90 -2.78 4.49; H17 -2.37 -2.69 2.77; H18 -2.63 -1.30 3.85; C19 -0.57 -1.62 3.28; C20 0.39 -2.29 2.46; H21 0.24 -3.28 2.03; C22 1.64 -1.60 2.54; H23 2.56 -1.88 2.03; C24 1.46 -0.48 3.39; H25 2.23 0.23 3.67; C26 0.11 -0.50 3.85; H27 -0.34 0.22 4.54; Al(s) 0.06 0.07 -1.46; Al(s) 2.35 1.10 0.12; Al(s) -0.04 2.63 0.04; Al(s) -2.28 -1.07 -0.17; Al(s) 0.09 -2.55 -0.34; Al(s) -2.47 4.07 0.09"}, "run_times": ["a search for a fragment's poses with the learned potential PET-MAD (167 atoms): 1,295 s on 16 vCPUs (Intel Xeon).", "relaxations with a learned potential, and not DFT (167 atoms): 48 s on one shared H100.", "rev-vdW-DF2 relaxation of a slab, 5 runs (140 to 167 atoms): 65 to 2,056 s each on 16 vCPUs (AMD EPYC, Intel Xeon).", "rev-vdW-DF2 single point on a slab, with a search for lower electronic states, 3 runs (140 to 167 atoms): 54 to 481 s each on 16 vCPUs (AMD EPYC).", "r²SCAN+rVV10 single point on a slab, with a search for lower electronic states, 2 runs (140 to 167 atoms): 201 to 318 s each on 16 vCPUs (AMD EPYC, Intel Xeon).", "optB88-vdW single point on a slab, with a search for lower electronic states, 2 runs (140 to 167 atoms): 87 to 99 s each on 16 vCPUs (Intel Xeon).", "RPBE single point on a slab, with a search for lower electronic states, 2 runs (140 to 167 atoms): 33 to 75 s each on 16 vCPUs (AMD EPYC, Intel Xeon).", "rev-vdW-DF2 force constants of an adsorbate by finite differences in the DFT code, 5 runs (167 atoms): 1,151 to 4,615 s each on 16 vCPUs (Intel Xeon)."]}